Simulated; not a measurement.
{"formula": "MnTe6O13", "space_group": "R-3", "property": "refractive index and optical absorption", "method": {"name": "r²SCAN+U by independent particles, moved to HSE06's gap, without excitons, local fields, phonons or spin–orbit coupling", "program": "dft", "known_error": "We have no test on magnets, and in our tests on 54 other crystals with direct gaps over 1.2 eV, it missed the refractive index measured below the gap by 3% on average."}, "notes": ["In a magnet one shift for all transitions is crude, and those within an ion's own shell, which colour many such crystals, are missing. If p, d or f levels of Te form a band edge, spin–orbit coupling mixes them, which can brighten a weak or forbidden transition, though not one that parity forbids.", "The onsets share the error of HSE06's gap. In our tests on eight chalcogenides of divalent manganese, HSE06 missed the measured gap by 0.3 eV on average, and was about 1 eV too narrow in the one oxide.", "Coordinates of k are in the reciprocal axes of the conventional cell.", "The remaining notes are on the crystal's structure and ground state.", "In our tests on oxides of divalent Mn or Ni, the gap in r²SCAN with a U was mostly too narrow, by up to 1.8 eV.", "r²SCAN+U can choose the wrong magnetic order, or give one to a crystal that really has none."], "structure": {"cell": {"a": 10.28, "c": 19.419}, "sites": [["Mn", "6c", 0, 0, 0.2435], ["Te", "18f", 0.0604, 0.231, 0.9083], ["Te", "18f", 0.0839, 0.2372, 0.4032], ["O", "6c", 0, 0, 0.4098], ["O", "18f", -0.0006, 0.7481, 0.4461], ["O", "18f", 0.0492, 0.1962, 0.8141], ["O", "18f", 0.0537, 0.1816, 0.0711], ["O", "18f", 0.0884, 0.8819, 0.3077]], "relaxed_in": "r²SCAN+U (U = 1.7 eV on Mn)", "starting_structure": "a measured one from the Crystallography Open Database"}, "values": {"refractive_index_at_long_wavelengths": 2.17, "electronic_permittivity": 4.7, "refractive_index_at_589_nm": 2.25, "refractive_index_at_589_nm_by_polarisation": {"across c": 2.27, "along c": 2.19}, "birefringence_at_long_wavelengths": 0.074, "birefringence_at_589_nm": 0.089, "abbe_number": 20, "onset_of_direct_absorption_at_1_per_μm_eV": 3.61, "onset_above_band_gap_eV": 0.08, "onset_of_direct_absorption_at_10_per_μm_eV": 4.46, "direct_absorption_at_589_nm_per_μm": 0, "efficiency_of_an_ideal_solar_cell_0.5_μm_thick_by_direct_absorption_percent": 0.9}, "ground_state": {"method": "r²SCAN+U", "program": "dft", "energy_above_hull_meV_per_atom": 0, "magnetic_order": "antiferromagnetic"}, "notes_on_the_results": {"notes": ["Every transition is moved up by 0.84 eV, which makes the least direct gap 3.55 eV, as in HSE06. The band gap in HSE06 is 3.52 eV, and without phonons nothing is absorbed between the two.", "The transition across r²SCAN+U's least direct gap, at a point near k = (0, 0, 1.2), is weak: its Kane energy 2|p|²/m is 0.03 eV, as a mean over polarisations (0.05 across c and 0.00 along c). The first transition at that point whose mean Kane energy is 1 eV or more lies 1.63 eV higher.", "The polarisations' onsets lie close together: their spread, from where one reaches 1 per μm to where all do, is 0.01 eV.", "Up to 11 eV, the mean ε₂, smoothed, has peaks of 0.42 at 3.8 eV, 5.7 at 5.4 eV and 6.3 at 6.3 eV."]}, "run_times": {"this_property": ["HSE06 single point with band energies (40 atoms, 3×3×3 k-mesh, bands at 5 k-points, spin-polarised): 3.0 min on 32 vCPUs (AMD EPYC).", "r²SCAN+U single point with independent-particle optics, 2 runs (40 atoms, 81 k-points, spin-polarised): 2.1 min (1 k-point for the optics, 74 empty bands) and 35 min (134 empty bands) on 16 vCPUs (AMD EPYC).", "Together these used 11 vCPU-hours."]}}